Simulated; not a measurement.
{"step": "P2* → 2 P*", "face": "θ-CuAl₂(001)", "about": "Part of a survey of atoms and small clusters of C, B, Si and P, some with N or O, which a precursor or co-reactant might leave in the thermal atomic layer deposition of CuAl2 on itself. The slab was cut from the crystal at rev-vdW-DF2's lattice (a = 6.044, c = 4.870 Å), and is 7.1 Å thick, with its lowest 55% of atoms held and Al outermost. In rev-vdW-DF2 it had the lowest surface energy of 29 endings of 9 low-index faces that aren't polar, each in its smallest cell, at chemical potentials midway between those of the film's equilibria with its two neighbouring solids. In rev-vdW-DF2's tests of this slab with Cl, CO and an adatom, a finer k-mesh than the energies' moved an energy of adsorption by up to 0.07 eV (5.8%), a wider cell (where the site was the same) by 0.02 eV (1.8%), and more held layers by 0.10 eV (8.0%), where the percentages are of those energies' mean size. The film is taken to be this form of the crystal, though it may grow in another, or be amorphous.", "method": "Plane-wave PAW DFT in our DFT code. rev-vdW-DF2 made the structures and vibrations, from starts that learned potentials proposed, and r²SCAN+rVV10, optB88-vdW and RPBE are single points on those structures. optB88-vdW is close kin to rev-vdW-DF2, so their agreement shows little, and RPBE has no dispersion, so it binds large fragments too weakly. A star marks what is adsorbed. Each fragment is alone in its cell on a clean face, where a film that grows is crowded and rough. Energies are electronic, with no zero-point energy unless they say so. The slab is Al64Cu24, with its lowest 48 atoms held, in a cell of 1.46 nm² by 22.5 Å, with a dipole correction. Its k-mesh is 3×3 for structures and 3×3 for energies, which are extrapolated from a Gaussian smearing of 0.2 eV. Each energy had a search for lower electronic states. rev-vdW-DF2's also tested for a magnet, and the other methods have spin only where it found one. Wavenumbers are with the slab held still, so by the reduced mass the stretch of a bond to one of its atoms is too low, by up to about half where that atom is much the lighter. Reactants and products are each at their lowest found, and apart, from runs that aren't among those timed here. Atoms count as bonded within 1.22 times the sum of their covalent radii plus 0.1 Å, and hollows of different stacking aren't told apart.", "search": "The learned potential PET-MAD began 18 scans and 40 guesses with the bonds half made, and refined the lowest, which it also tried at 24 other places. Another learned potential climbed from 32 copies of the lowest tops. DFT tried 3 of the lowest paths, and a lower one may exist. Moves between sites and conformers are taken to be faster than the step. One calculator jumped between all these structures, which is the likely cause of any warning on its trajectory's energy.", "known_errors": ["Against 15 barriers of small molecules on Ru, Rh, Ir and NiAl, derived from measurements (three are those of functionals that match molecular beams, one of them RPBE), the mean absolute error was 0.41 eV (46% of the mean size) in rev-vdW-DF2, 0.50 (55%) in r²SCAN+rVV10, 0.35 (39%) in optB88-vdW and 0.16 (18%) in RPBE. On average rev-vdW-DF2 put the 7 from the gas 0.56 eV (77%) too low, the 5 splittings on the surface 0.29 eV (31%) too low and the 3 recombinations 0.28 eV (22%) too high. In rev-vdW-DF2, 29 differences between them of over 0.2 eV (0.87 on average) were 58% off, and 86% had the right sign. So rev-vdW-DF2 missed our pass mark (0.2 eV and 25%, with differences under 50% off and 85% right in sign). RPBE met it. Trends between faces are barely tested. No measured case had a halogen, a precursor or a large ligand, or was on Mo or a silicide.", "No measured case had B, Si, P, a bare cluster or a C–C scission, and the error in an energy of formation grows with each atom.", "A random 162 steps were searched again on PET-MAD alone, about three times as hard and from another seed. In rev-vdW-DF2 its top was over 0.1 eV lower (about 14% of a typical barrier) in 24, and that much higher in 11. Only 10 of the lower ones were converged saddles that lead to the products, and those were at most 0.5 eV lower.", "As a test of the program alone, VASP made r²SCAN+rVV10 single points on the same structures for 1099 steps of smaller fragments without spin. Its barriers differed from our DFT code's by a mean 0.004 eV (0.6% of their mean size), and by at most 0.03."], "outcome": "The top is a saddle that was converged on DFT's forces, with a negative curvature along its mode. DFT relaxations from its two sides gave the structures before and after it. Those could stop at 0.05 eV/Å, so either may be a shelf and no true minimum.", "top_above_the_reactants_eV": {"rev-vdW-DF2": 0.15, "r²SCAN+rVV10": 0.07, "optB88-vdW": 0.3, "RPBE": 0.26, "range": "0.23 eV, 118% of their mean size (0.23 eV without RPBE)"}, "reaction_energy_eV": {"rev-vdW-DF2": -1.22, "r²SCAN+rVV10": -1.43, "optB88-vdW": -1.21, "RPBE": -1.29, "range": "0.22 eV, 17% of their mean size (0.22 eV without RPBE)", "signs": "agree"}, "rates": {"about": "By transition-state theory, at kT/h over the highest in free energy of the top and the two sides, with no tunnelling, diffusion or count of equivalent paths. Where two fragments meet, a constant is per site, and is to be multiplied by both coverages. The adsorbate's atoms vibrate harmonically on a rigid slab, with imaginary modes and those under 50 cm⁻¹ raised to that, which understates the entropy of what is loosely bound.", "°C": [200, 300, 400], "forward": {"rev-vdW-DF2_zero_point_change_to_the_top_eV": -0.02, "rev-vdW-DF2_prefactor_over_the_top_at_300_°C_per_s": "4.0e+12", "log10_rate_constant_per_s": {"rev-vdW-DF2": [11.2, 11.5, 11.6], "r²SCAN+rVV10": [12.0, 12.1, 12.2], "optB88-vdW": [9.6, 10.1, 10.5], "RPBE": [10.0, 10.5, 10.8], "range": [2.4, 2.0, 1.7], "range_without_RPBE": [2.4, 2.0, 1.7]}}, "backward": {"rev-vdW-DF2_zero_point_change_to_the_top_eV": -0.02, "rev-vdW-DF2_prefactor_over_the_top_at_300_°C_per_s": "6.9e+12", "log10_rate_constant_per_s": {"rev-vdW-DF2": [-1.6, 1.0, 2.8], "r²SCAN+rVV10": [-3.0, -0.2, 1.8], "optB88-vdW": [-3.0, -0.3, 1.7], "RPBE": [-3.4, -0.6, 1.4], "range": [1.8, 1.6, 1.4], "range_without_RPBE": [1.4, 1.3, 1.1]}}}, "in_rev-vdW-DF2": {"apart": {"P2*": "P to 2 Al (×2)", "P*": "P to 3 Al"}, "along_the_path": {"before": {"eV_against_the_top_on_the_structures_mesh": -0.04, "parting_P1–P2_Å": 2.26, "bonded": "P to 2 Al; P to 2 Al and 1 Cu"}, "top": {"eV_against_the_top_on_the_structures_mesh": 0.0, "parting_P1–P2_Å": 2.39, "bonded": "P to 3 Al; P to 3 Al and 1 Cu"}, "after": {"eV_against_the_top_on_the_structures_mesh": -0.81, "parting_P1–P2_Å": 3.48, "bonded": "P to 3 Al; P to 3 Al and 1 Cu"}}, "at_the_top": {"bonds_to_the_slab_Å": {"P1–Al(s)": [2.36, 2.43, 2.93], "P2–Cu(s)": [2.39], "P2–Al(s)": [2.39, 2.41, 2.91]}, "own_bonds_Å": {"P1–P2": 2.39}, "bader_charge_e": -2.35, "bader_charges_e": {"P1": -1.22, "P2": -1.13}, "work_function_eV": {"clean": 4.06, "with_it": 4.33}, "d_band_centre_of_the_bonded_atoms_when_clean_eV": -3.8, "largest_move_of_a_slab_atom_Å": 0.39, "wavenumbers_cm-1": "61i 168 215 249 253 313", "structure_Å": "P1 0.00 0.00 1.86; P2 2.28 -0.47 1.31; Al(s) -0.31 -1.33 -0.07; Al(s) 0.66 1.70 0.26; Al(s) -2.22 0.74 0.10; Cu(s) 1.87 -0.33 -1.04; Al(s) 2.83 -2.52 0.15; Al(s) 3.95 0.80 0.17"}}, "doubts": ["Some of these results are doubtful; see the notes after them."], "notes_on_the_results": {"doubts": ["P2* moves distant atoms of the slab by up to 0.43 Å, so its energy may include a change of the face itself."]}, "run_times": ["a search for a fragment's poses with the learned potential PET-MAD (90 atoms): 475 s on 16 vCPUs (Intel Xeon).", "a search for a step's saddles with the learned potential PET-MAD (90 atoms): 824 s on 16 vCPUs (Intel Xeon).", "rev-vdW-DF2 search for a saddle and its ends in our DFT code, with the learned potential PET-MAD choosing the steps, 2 runs (90 atoms): 452 to 469 s each on 16 vCPUs (AMD EPYC).", "rev-vdW-DF2 relaxation of a slab in our DFT code (88 atoms): 45 s on 16 vCPUs (AMD EPYC).", "rev-vdW-DF2 single point on a slab in our DFT code, with a search for lower electronic states, 3 runs (88 to 90 atoms): 23 to 306 s each on 16 vCPUs (AMD EPYC, Intel Xeon).", "r²SCAN+rVV10 single point on a slab in our DFT code, with a search for lower electronic states, 2 runs (88 to 90 atoms): 96 to 105 s each on 16 vCPUs (AMD EPYC).", "optB88-vdW single point on a slab in our DFT code, with a search for lower electronic states, 2 runs (88 to 90 atoms): 29 to 33 s each on 16 vCPUs (AMD EPYC).", "RPBE single point on a slab in our DFT code, with a search for lower electronic states, 2 runs (88 to 90 atoms): 28 to 30 s each on 16 vCPUs (AMD EPYC).", "searches for saddles and their ends with a learned potential, and not DFT (90 atoms): 24 s on one shared H100.", "rev-vdW-DF2 force constants of an adsorbate by finite differences in our DFT code (90 atoms): 277 s on 16 vCPUs (AMD EPYC)."]}